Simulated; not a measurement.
{"formula": "Pa6C5H", "space_group": "C2/m", "property": "relaxed structure and formation energy", "method": {"name": "r²SCAN", "program": "dft", "known_error": "On compounds of Pa to Cm in our tests, with or without rVV10, it missed over 50 measured formation enthalpies by 0.07 to 0.08 eV per atom and 147 volumes by 2.2% on average. Its competing phases and elements may have used any of our builds. Put on one zero, their energies agreed within 0.13 meV per atom in nine of ten, but about one magnetic run in fifty ended in another state."}, "notes": ["A learned potential took the relaxation's first steps, and DFT finished it. No distortion of lower symmetry was looked for, except any that an order of spins or orbitals brings, so the crystal may be unstable against one.", "The values with spin–orbit coupling rest on a further run, with no atom moved. All the others leave it out. With Pa to Cm we haven't tested the coupling's effect on the formation energy against measurement, and it can differ much between functionals and between programs.", "The hull is built from a list of measured and predicted phases of these elements, in the same method. Most of those were relaxed by a learned potential and then loosely by DFT, which in a few left the potential's cell as it was.", "In our tests the cohesive energies of Th to Cm missed by up to 1 eV per atom.", "The states at the Fermi level are averaged over about 0.1 eV.", "A label such as Pa1 counts that element's sites, in the structure's order.", "Our list of phases has no other structure of this formula, so none was compared.", "Few compounds of Pa have been made, so a missing competing phase is likelier than usual.", "Protactinium has no stable isotope, so this crystal is radioactive.", "DFT can miss strong correlation in the 5f bands of protactinium, so the real states at the Fermi level may be quite different."], "structure": {"cell": {"a": 6.167, "b": 10.684, "c": 6.156, "beta": 109.53}, "sites": [["Pa", "4i", 0.2477, 0, 0.7539], ["Pa", "8j", 0.2492, 0.1679, 0.2503], ["C", "2a", 0, 0, 0], ["C", "4g", 0, 0.3267, 0], ["C", "4h", 0, 0.1652, 0.5], ["H", "2d", 0, 0.5, 0.5]], "relaxed_in": "r²SCAN", "before_relaxation": {"source": "a calculated one from the Alexandria database", "space_group": "C2/m", "cell": {"a": 6.169, "b": 10.671, "c": 6.158, "beta": 109.46}, "sites": [["Pa", "4i", 0.2482, 0, 0.7532], ["Pa", "8j", 0.2493, 0.1676, 0.2503], ["C", "2a", 0, 0, 0], ["C", "4g", 0, 0.327, 0], ["C", "4h", 0, 0.1655, 0.5], ["H", "2d", 0, 0.5, 0.5]]}}, "values": {"formation_energy_eV_per_atom": -0.545, "energy_above_hull_meV_per_atom": 0, "cohesive_energy_eV_per_atom": 7.1, "band_gap_eV": 0.0, "states_at_fermi_level_per_eV_per_atom": 0.62, "unenhanced_sommerfeld_coefficient_mJ_per_K2_per_mol_of_atoms": 1.45, "density_g_per_cm3": 12.57, "volume_Å3_per_atom": 15.93, "magnetic_order": "none", "formation_energy_with_spin_orbit_eV_per_atom": -0.588, "band_gap_with_spin_orbit_eV": 0.0, "states_at_fermi_level_with_spin_orbit_per_eV_per_atom": 0.63, "dimensions_of_bonding": 3, "is_polar": false, "nearest_neighbours_Å": {"Pa–C": 2.46, "Pa–H": 2.53}, "neighbours": {"Pa1": "5 C (1 at 2.49, 2 at 2.51 and 2 at 2.56 Å), 1 H at 2.55 Å and 12 Pa at 3.54 to 3.59 Å [PaC₅H octahedron, uneven bonds]", "Pa2": "5 C (1 at 2.46, 1 at 2.51 and 3 at 2.52 Å), 1 H at 2.53 Å and 12 Pa at 3.54 to 3.59 Å [PaC₅H octahedron]", "C1": "6 Pa (2 at 2.49 and 4 at 2.52 Å)", "C2": "6 Pa (2 at 2.46, 2 at 2.52 and 2 at 2.56 Å)", "C3": "6 Pa (4 at 2.51 and 2 at 2.52 Å)", "H": "6 Pa (4 at 2.53 and 2 at 2.55 Å)"}, "lowest_mixture_of_other_formulas": [{"formula": "PaC", "space_group": "Fm-3m", "share_of_atoms": 0.75, "formation_energy_eV_per_atom": -0.572, "structure_is_from": "the Materials Project"}, {"formula": "Pa2CH2", "space_group": "P-3m1", "share_of_atoms": 0.208, "formation_energy_eV_per_atom": -0.505, "structure_is_by_analogy": true}, {"formula": "Pa", "share_of_atoms": 0.042}], "energy_above_that_mixture_meV_per_atom": -11}, "notes_on_the_results": {"notes": ["Through its 5 C and 1 H, each Pa shares edges with 12 Pa, and corners with 6 Pa (Pa–C/H–Pa 177 to 180°).", "The formation energy is relative to tetragonal Pa, graphite and H₂ molecules.", "The relaxed crystal is itself among the listed phases, one from Alexandria.", "No lower state came from starting with parallel or opposed spins."]}, "run_times": {"relaxation_and_ground_state": ["The learned potential PET-MAD, first guess at the structure, which DFT may not use (12 atoms): 11 s on 4 vCPUs (AMD EPYC).", "r²SCAN single point, 2 runs (12 atoms): 18 s (60 k-points, spin-polarised) and 24 s (192 k-points, light settings) on 4 vCPUs (Intel Xeon).", "r²SCAN single point, 9 runs: from 9 s to 33 s (both of those: 12 atoms, 192 k-points, spin-polarised, light settings) on 16 vCPUs, summing to 3.3 min.", "r²SCAN relaxation, 2 runs (12 atoms): 20 s (8×8×8 k-mesh, 4 steps) and 21 s (6×6×6 k-mesh, 5 steps) on 16 vCPUs (Intel Xeon).", "r²SCAN single point with band energies (12 atoms, 294 k-points, bands at 320 k-points): 22 s on 16 vCPUs (Intel Xeon).", "r²SCAN single point with density of states (12 atoms, 5×5×5 k-mesh, 10×10×10 k-mesh for the density of states): 11 s on 16 vCPUs (Intel Xeon).", "r²SCAN+SOC single point with density of states (12 atoms, 5×5×5 k-mesh, 10×10×10 k-mesh for the density of states): 48 s on 16 vCPUs (Intel Xeon).", "Together these used 88 vCPU-minutes."]}}